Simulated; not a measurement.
{"formula": "CaRu2Zn2B", "space_group": "P4/mmm", "property": "electric field gradients and quadrupole couplings", "method": {"name": "r²SCAN", "program": "dft", "known_error": "In our tests on 74 crystals, none a known magnet or with a U, 83 quadrupole couplings lay typically 10% from the measured ones, but small ones can be far off, and in four salts with nearly degenerate d orbitals Fe's Mössbauer splittings were mostly 1.6 to 3 times too large."}, "notes": ["The gradients are for atoms at rest. Vzz is the tensor's principal value of largest size. A coupling is the size of eQVzz/h, for the isotope's tabulated quadrupole moment Q (Stone, IAEA, INDC(NDS)-0833, 2021).", "The gradients are those of the magnetic state, whose order, uneven filling of the orbitals or slight distortion can give a site a gradient or an asymmetry that the structure's symmetry forbids. Where it makes a site's atoms differ, the largest is given. An NQR line leaves out the hyperfine field of that order, which would split it."], "caution": "Some of these results are doubtful; see the notes after them.", "structure": {"cell": {"a": 4.189, "c": 5.397}, "sites": [["Ca", "1a", 0, 0, 0], ["Ru", "2e", 0, 0.5, 0.5], ["Zn", "2h", 0.5, 0.5, 0.2337], ["B", "1b", 0, 0, 0.5]], "relaxed_in": "r²SCAN", "starting_structure": "a calculated one from the Alexandria database"}, "values": {"sites": {"Ca": {"Vzz_1e21_V_per_m2": -3.25, "asymmetry": 0.0, "isotope": "43Ca", "quadrupole_coupling_size_MHz": 3.21, "highest_NQR_line_MHz": 0.688}, "Ru": {"Vzz_1e21_V_per_m2": 13.4, "asymmetry": 0.56, "isotope": "101Ru", "quadrupole_coupling_size_MHz": 149, "highest_NQR_line_MHz": 42.4}, "Zn": {"Vzz_1e21_V_per_m2": -0.08, "asymmetry": 0.0, "isotope": "67Zn", "quadrupole_coupling_size_MHz": 0.242, "highest_NQR_line_MHz": 0.073}, "B": {"Vzz_1e21_V_per_m2": 1.89, "asymmetry": 0.0, "Vzz_axis": "along c", "isotope": "11B", "quadrupole_coupling_size_MHz": 1.85, "highest_NQR_line_MHz": 0.926}}}, "ground_state": {"method": "r²SCAN", "program": "dft", "energy_above_hull_meV_per_atom": 26, "magnetic_order": "ferromagnetic", "kind_of_order_is_decided_in_this_method": false}, "notes_on_the_results": {"notes": ["By Löwdin's projections, B's p orbital along the axis of Vzz holds 0.72 electrons, and the two across it 0.94 each on average. These counts move charge from anions to cations, so they compare only between sites with like neighbours, and to about 0.03 electron. In our tests such counts followed large changes of a gradient, but not always those of about 10%.", "At Ca, Ru and Zn, a coarser mesh of k-points may change the gradient by up to a quarter, or by 0.04 × 10²¹ V/m² where it is small.", "The remaining notes are on the crystal's structure and ground state.", "The magnetic order is undecided, since the lowest states are too close to rank with confidence. DFT often gives a metal weak moments that the real one lacks, so this one's may not be real."]}, "run_times": {"this_property": ["r²SCAN single point with electric field gradients, 2 runs (6 atoms, spin-polarised): 31 s (1,936 k-points) and 50 s (4,000 k-points) on 16 vCPUs (AMD EPYC).", "r²SCAN single point (6 atoms, 864 k-points, spin-polarised): 81 s on 4 vCPUs (Intel Xeon).", "Together these used 27 vCPU-minutes."]}}